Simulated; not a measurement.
{"formula": "Au7InGe2", "space_group": "I4/mmm", "property": "relaxed structure and formation energy", "method": {"name": "r²SCAN", "program": "dft", "known_error": "On alloys and other crystals with few anions or none in our tests, it missed measured formation enthalpies by 0.05 eV per atom and volumes by 1.5% on average. Its competing phases and elements may have used any of our builds. Put on one zero, their energies agreed within 0.13 meV per atom in nine of ten, but about one magnetic run in fifty ended in another state."}, "notes": ["The values with spin–orbit coupling rest on a further run, with no atom moved. All the others leave it out.", "The hull is built from a list of measured and predicted phases of these elements, in the same method. Most of those were relaxed by a learned potential and then loosely by DFT, which in a few left the potential's cell as it was.", "In our tests the cohesive energies of 22 transition metals missed by 0.4 eV per atom on average, and a compound carries its elements' errors in proportion.", "The states at the Fermi level are averaged over about 0.1 eV.", "A label such as Au1 counts that element's sites, in the structure's order.", "The formation energy is relative to fcc Au, tetragonal In and diamond Ge.", "Our list of phases has no other structure of this formula, so none was compared."], "structure": {"cell": {"a": 4.332, "c": 20.247}, "sites": [["Au", "2a", 0, 0, 0], ["Au", "4d", 0, 0.5, 0.25], ["Au", "8g", 0, 0.5, 0.0975], ["In", "2b", 0, 0, 0.5], ["Ge", "4e", 0, 0, 0.1744]], "relaxed_in": "r²SCAN", "before_relaxation": {"source": "a calculated one from the Alexandria database", "space_group": "I4/mmm", "cell": {"a": 4.504, "c": 19.477}, "sites": [["Au", "2a", 0, 0, 0], ["Au", "4d", 0, 0.5, 0.25], ["Au", "8g", 0, 0.5, 0.0979], ["In", "2b", 0, 0, 0.5], ["Ge", "4e", 0, 0, 0.1742]]}}, "values": {"formation_energy_eV_per_atom": 0.029, "energy_above_hull_meV_per_atom": 86, "cohesive_energy_eV_per_atom": 3.38, "band_gap_eV": 0.0, "states_at_fermi_level_per_eV_per_atom": 0.35, "unenhanced_sommerfeld_coefficient_mJ_per_K2_per_mol_of_atoms": 0.84, "density_g_per_cm3": 14.32, "volume_Å3_per_atom": 19.0, "magnetic_order": "none", "formation_energy_with_spin_orbit_eV_per_atom": 0.032, "band_gap_with_spin_orbit_eV": 0.0, "states_at_fermi_level_with_spin_orbit_per_eV_per_atom": 0.36, "dimensions_of_bonding": 3, "is_polar": false, "nearest_neighbours_Å": {"Au–Ge": 2.65, "Au–Au": 2.93, "Au–In": 2.93}, "neighbours": {"Au1": "8 Au at 2.93 Å and 4 In at 3.06 Å [cuboctahedron]", "Au2": "4 Ge at 2.65 Å and 6 Au (4 at 3.06 and 2 at 3.09 Å)", "Au3": "2 Ge at 2.67 Å, 7 Au (2 at 2.93, 4 at 3.06 and 1 at 3.09 Å) and 2 In at 2.93 Å", "In": "12 Au (8 at 2.93 and 4 at 3.06 Å) [cuboctahedron]", "Ge": "8 Au (4 at 2.65 and 4 at 2.67 Å) [cube]"}, "lowest_mixture_of_other_formulas": [{"formula": "Au5In", "space_group": "R32", "share_of_atoms": 0.6, "formation_energy_eV_per_atom": -0.095, "structure_is_from": "Alexandria"}, {"formula": "Au", "share_of_atoms": 0.2}, {"formula": "Ge", "share_of_atoms": 0.2}], "energy_above_that_mixture_meV_per_atom": 86}, "notes_on_the_results": {"notes": ["DFT reaches this structure both by itself and after a learned potential has taken the relaxation's first steps. No distortion of lower symmetry was looked for, except any that an order of spins or orbitals brings, so the crystal may be unstable against one.", "No lower state came from starting with parallel spins."]}, "run_times": {"relaxation_and_ground_state": ["The learned potential PET-MAD, first guess at the structure, which DFT may not use (10 atoms): 16 s on 4 vCPUs (AMD EPYC).", "r²SCAN single point, 6 runs (10 atoms): from 9 s (243 k-points, light settings) to 23 s (512 k-points) on 4 vCPUs (AMD EPYC), summing to 83 s.", "r²SCAN relaxation, 3 runs (10 atoms): from 9 s (512 k-points, 5 steps) to 13 s (243 k-points, 7 steps) on 16 vCPUs (AMD EPYC), summing to 34 s.", "r²SCAN relaxation (10 atoms, 72 k-points, 5 steps): 13 s on 4 vCPUs (AMD EPYC).", "r²SCAN single point with band energies (10 atoms, 243 k-points, bands at 127 k-points): 11 s on 16 vCPUs (AMD EPYC).", "r²SCAN single point with density of states (10 atoms, 147 k-points, 1,176-point k-mesh for the density of states): 24 s on 4 vCPUs (AMD EPYC).", "r²SCAN+SOC single point with density of states (10 atoms, 147 k-points, 1,176-point k-mesh for the density of states): 24 s on 16 vCPUs (AMD EPYC).", "Together these used 27 vCPU-minutes."]}}